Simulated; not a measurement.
{"formula": "La4AuPTe2", "space_group": "P2/m", "property": "orbital make-up of the electronic states", "method": {"name": "r²SCAN+rVV10, with Löwdin's projections of the states", "program": "our DFT code", "known_error": "In our tests on 61 crystals, our DFT code and VASP agreed within 0.05 eV on a centre and 1 point on a share nine times in ten, but another choice of orbitals often changes a share by 10 to 60% of itself, and typically moves a centre by 0.1 eV, or by 0.3 for an early metal's d and 0.7 for a metal's p."}, "notes": ["Our DFT code projects the states on free atoms' orbitals, made orthogonal by Löwdin's method, and our own script averages over energy, so counts and shares are approximate.", "A shell's centre is the mean energy of the middle 80% of its filled states, over all its element's atoms, and its marks are the means around their 10% and 90% points. Its count includes its share of the bonds, so a formally empty shell has one too.", "Energies are from the Fermi level, and states are counted down to −12 eV, or −17 for La 5d, P 3p, Te 5s and Te 5p. A shell may have gaps between its marks, so its centre is a mean and needn't be a level. Weight in a distant band can pull a mark far out, and the centre too.", "Densities of states are of both spins, and are converged to about 5%, except beside narrow peaks and in dips. Those at the Fermi level are averaged over about 0.1 eV, so beside a steep edge they take in its tail.", "The rest of the states lies in shells that aren't named, such as most elements' outer s, or in no orbital, as between the atoms. Most metals' empty p shells aren't projected on, so their neighbours' counts and shares take in part of that weight.", "The d shell of La is wide enough to take in part of the neighbours' states, so its weight in the filled states and at the Fermi level can be too high.", "The f shell of La is empty in the free atom, so its count is mixed in from other states, and its weight in the filled states and at the Fermi level depends much on the projection.", "These states are calculated without spin–orbit coupling, which would split Au 5d and Te 5p."], "values": {"filled_shells": {"La 5d": {"electrons_per_atom": 2.1, "centre_eV": null, "lower_mark_eV": null, "upper_mark_eV": -0.2}, "La 4f": {"electrons_per_atom": 0.2, "centre_eV": -2.38, "lower_mark_eV": -5.3, "upper_mark_eV": -0.2}, "Au 5d": {"electrons_per_atom": 9.5, "centre_eV": -5.14, "lower_mark_eV": -5.3, "upper_mark_eV": -4.9}, "P 3p": {"electrons_per_atom": 3.8, "centre_eV": -2.49, "lower_mark_eV": -3.4, "upper_mark_eV": -2.1}, "Te 5s": {"electrons_per_atom": 1.6, "centre_eV": -11.8, "lower_mark_eV": -12.0, "upper_mark_eV": -11.5}, "Te 5p": {"electrons_per_atom": 4.4, "centre_eV": -3.5, "lower_mark_eV": -4.4, "upper_mark_eV": -2.6}}, "states_at_the_fermi_level_per_eV_per_atom": 0.76, "mean_states_per_eV_per_atom_in_ranges_from_the_fermi_level": {"−1.5 to 0 eV": 0.33, "−0.3 to 0 eV": 0.73, "0 to 0.3 eV": 0.75, "0 to 1.5 eV": 0.81}, "shares_at_the_fermi_level_percent": {"La 5d": 72, "La 4f": 7, "Te 5p": 3, "P 3p": 1, "Au 5d": 1, "the rest": 15}, "states_at_the_fermi_level_per_eV_per_atom_of_its_element": {"La 5d": 1.09, "La 4f": 0.11, "Au 5d": 0.052, "P 3p": 0.07, "Te 5s": 0.011, "Te 5p": 0.11}}, "structure": {"cell": {"a": 7.748, "b": 4.364, "c": 7.803, "beta": 108.87}, "sites": [["La", "2m", 0.2696, 0, 0.7754], ["La", "2n", 0.2478, 0.5, 0.2262], ["Au", "1a", 0, 0, 0], ["P", "1e", 0.5, 0.5, 0], ["Te", "1f", 0, 0.5, 0.5], ["Te", "1g", 0.5, 0, 0.5]], "relaxed_in": "r²SCAN+rVV10", "starting_structure": "a calculated one from the Alexandria database"}, "ground_state": {"method": "r²SCAN+rVV10", "program": "our DFT code", "energy_above_hull_meV_per_atom": 62, "magnetic_order": "none"}, "notes_on_the_results": {"notes": ["Part of La 5d lies far down, among the s bands, which pull its lower mark down to −7.1 eV, and can pull its centre too, which comes out at −2.49 eV, so neither is given as a value.", "Within 1.5 eV of the Fermi level the density of states, per eV and atom and averaged over about 0.1 eV, is highest (1.67) at the upper end of that range. Unaveraged, it is under 0.002, as in a gap or a very light band, from about −1.68 to −0.88 eV."]}, "run_times": {"this_property": ["Our DFT code, r²SCAN+rVV10 single point with density of states (8 atoms, 200 k-points, 1,215-point k-mesh for the density of states): 47 s on 16 vCPUs (AMD EPYC)."]}}